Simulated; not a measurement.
{"formula": "Y4MgAg2Zn", "space_group": "R-3m", "property": "surface energy and work function", "of": {"face": "(0 0 0 1)", "terminations": ["Y, with Zn at 0.91 Å beneath it as cut", "Ag, with Y at 0.71 Å beneath it as cut"]}, "method": {"name": "r²SCAN on a slab", "program": "dft", "known_error": "In our r²SCAN tests, work functions were 0.2 eV too low on average and up to 0.7 (37 faces of 16 crystals), and five elements' mean surface energies within 21% of measurement; compounds' are untested."}, "notes": ["The surface stress is rough: in our test on one face of a metal, it went from 0.8 to 1.9 N/m with the mesh and the thickness.", "The cut breaks 17.3 Y–Ag (3.21 to 3.29 Å), 12.9 Y–Y (3.65 Å), 4.3 Y–Mg (3.31 Å) and 4.3 Y–Zn (3.01 Å) bonds per nm², for the two new faces together.", "The slab's two sides differ, so its energy and stress are their means, and any pair of numbers is in the order of the terminations.", "The slab is bare and stoichiometric. A learned potential (PET-OMat) chose its cut and starting positions, from which r²SCAN relaxed it, with its middle held. A reconstruction may have been missed, and no other thickness was tried."], "structure": {"cell": {"a": 5.173, "c": 25.323}, "sites": [["Y", "6c", 0, 0, 0.1307], ["Y", "6c", 0, 0, 0.3812], ["Mg", "3a", 0, 0, 0], ["Ag", "6c", 0, 0, 0.2574], ["Zn", "3b", 0, 0, 0.5]], "relaxed_in": "r²SCAN", "starting_structure": "a calculated one from the Alexandria database", "slab": {"atoms": 16, "thickness_A": 16.9, "surface_cell": {"a": 5.17, "b": 5.17, "gamma": 120.0}}}, "values": {"mean_surface_energy_J_per_m2": 1.12, "work_function_eV": [2.76, 3.13], "mean_tensile_surface_stress_averaged_over_directions_N_per_m": 0.5, "outer_atoms_move_out_from_slab_middle_A": [{"Y": -0.13}, {"Ag": -0.38}]}, "ground_state": {"method": "r²SCAN", "program": "dft", "energy_above_hull_meV_per_atom": 25, "magnetic_order": "none"}, "notes_on_the_results": {"notes": ["Another cut of this face gives 1.15 J/m²."]}, "run_times": {"this_property": ["The learned potential PET-OMat, first guess at the structure, which DFT may not use (8 atoms): 9 s on 4 vCPUs (Intel Xeon).", "The learned potential PET-OMat, screening and relaxations of candidate slabs, 3 runs (at most 112 atoms): from 34 s (1 face) to 3.1 min (14 faces) on 16 vCPUs (AMD EPYC), summing to 4.5 min.", "r²SCAN relaxation in a fixed cell, 5 runs (cell with vacuum): from 10 s (16 atoms, 49 k-points, 4 steps) to 2.5 min (24 atoms, 49 k-points, 5 steps) on 16 vCPUs, summing to 7.0 min.", "r²SCAN single point, 9 runs: from 15 s (16 atoms, 121 k-points, cell with vacuum) to 2.0 min (16 atoms, 616 k-points) on 16 vCPUs, summing to 8.8 min.", "r²SCAN single point (8 atoms, 968 k-points): 2.1 min on 4 vCPUs (Intel Xeon).", "Together these used 5.6 vCPU-hours.", "These runs were for 5 cuts of its faces together."]}}